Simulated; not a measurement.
{"formula": "Pd4Cu2Ag3", "space_group": "C2/m", "property": "Bader charges", "method": {"name": "r²SCAN, with Bader's analysis of the density", "program": "our DFT code", "known_error": "In our tests on over 100 crystals, our DFT code's and VASP's mean charges of an element differed by 0.01 e in the median, and by about 0.3 e at most, in perchlorates, where our DFT code's match a calculation with all the electrons."}, "notes": ["A Bader charge is not an oxidation state: in a salt it's usually smaller, and in an alloy it also counts how the atoms share the space.", "Our own script averages the atoms' charges, and gives any maximum of the density on a bond between two like atoms of a non-metal or metalloid to those atoms.", "Electrons between the atoms, as in an electride, count as an atom's unless the density has a maximum there."], "values": {"mean_charges_e": {"Pd": -0.19, "Cu": 0.26, "Ag": 0.08}, "mean_basin_volumes_Å3": {"Pd": 16.1, "Cu": 12.0, "Ag": 15.4}}, "structure": {"cell": {"a": 8.621, "b": 3.938, "c": 8.286, "beta": 106.84}, "sites": [["Pd", "4i", 0.0008, 0, 0.6712], ["Pd", "4i", 0.333, 0, 0.1112], ["Cu", "4i", 0.3343, 0, 0.7835], ["Ag", "2a", 0, 0, 0], ["Ag", "4i", 0.3313, 0, 0.4423]], "relaxed_in": "r²SCAN", "starting_structure": "a calculated one from the Alexandria database"}, "ground_state": {"method": "r²SCAN", "program": "our DFT code", "energy_above_hull_meV_per_atom": 54, "magnetic_order": "none"}, "run_times": {"this_property": ["Our DFT code, r²SCAN single point with Bader charges (9 atoms, 675 k-points): 19 s on 16 vCPUs (Intel Xeon)."]}}